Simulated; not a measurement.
{"formula": "Cu3TeS3F", "space_group": "R3m", "property": "electronic permittivity and Born charges", "method": {"name": "HSE06 perturbation theory, with the ions held, on the structure from r²SCAN", "program": "dft", "known_error": "In our tests of HSE06 on 19 crystals without moments, the electronic permittivity was typically 2% from the measured one, and at worst 35% too low."}, "notes": ["The indices and the reflectance, at normal incidence, hold well below the gap and above the vibrations, and the polarisability is by Clausius and Mossotti's relation. A single permittivity is a mean over directions, and the single index and the reflectance follow from the mean electronic permittivity. The principal indices are listed lowest first, and the birefringence is their spread.", "Tensors have x along a and y in the plane of a and b, and a Born tensor is that of the atom at its site's listed position, with a row for each direction of the field.", "The structure's stability wasn't tested in HSE06.", "The values leave out spin–orbit coupling.", "The remaining notes are on the crystal's structure and ground state.", "r²SCAN puts Cu's and Ag's filled d levels too high, so such a compound's gap is typically 0.6 to 1.1 eV too narrow, and can close."], "caution": "Some of these results are doubtful; see the notes after them.", "values": {"electronic_permittivity": 7.13, "refractive_index": 2.67, "principal_refractive_indices": [2.355, 2.816, 2.816], "birefringence": 0.46, "reflectance_below_the_gap": 0.207, "electronic_polarisability_Å3_per_formula_unit": 23.7, "electronic_permittivity_tensor": [[7.93, 0, 0], [0, 7.93, 0], [0, 0, 5.55]], "born_charges_e": [{"site": "Cu", "mean": 0.66, "tensor": [[0.98, -0.37, -0.03], [-0.37, 0.55, 0.02], [0.12, -0.07, 0.45]]}, {"site": "Te", "mean": 2.47, "tensor": [[3.14, 0, 0], [0, 3.14, 0], [0, 0, 1.11]]}, {"site": "S", "mean": -0.91, "tensor": [[-1.43, 0.45, -0.81], [0.45, -0.91, 0.47], [-0.14, 0.08, -0.38]]}, {"site": "F", "mean": -1.73, "tensor": [[-1.93, 0, 0], [0, -1.93, 0], [0, 0, -1.33]]}]}, "structure": {"cell": {"a": 7.176, "c": 9.945}, "sites": [["Cu", "9b", 0.1592, 0.8408, 0], ["Te", "3a", 0, 0, 0.6603], ["S", "9b", 0.1719, 0.8281, 0.7723], ["F", "3a", 0, 0, 0.3532]], "relaxed_in": "r²SCAN", "starting_structure": "a calculated one from the Open Quantum Materials Database"}, "ground_state": {"method": "r²SCAN", "program": "dft", "energy_above_hull_meV_per_atom": 91, "magnetic_order": "none"}, "notes_on_the_results": {"notes": ["Those differ slightly, which adds to the error of any difference between the runs, and can by itself fail a check.", "The field's first k-mesh was too coarse, so HSE06's response is from a finer one.", "Where the gap without exact exchange is narrow or closed, as it is here, HSE06's electronic permittivity can be far off."]}, "run_times": {"this_property": ["HSE06 single point (8 atoms, 54 k-points): 19 s on 16 vCPUs (Intel Xeon).", "HSE06 DFPT permittivity and Born charges with their ground state (8 atoms, 54 k-points): 4.0 min on 16 vCPUs (Intel Xeon).", "r²SCAN DFPT permittivity and Born charges with their ground state (8 atoms, 54 k-points): 46 s on 4 vCPUs (AMD EPYC).", "r²SCAN DFPT permittivity and Born charges with their ground state (8 atoms, 175 k-points, 432-point k-mesh for the density and further k-points of its own for the field's response): 74 s on 16 vCPUs (Intel Xeon).", "HSE06 DFPT permittivity and Born charges with their ground state (8 atoms, 200 k-points, further k-points of its own for the field's response): 2.1 min on 32 vCPUs (Intel Xeon).", "Together these used 2.7 vCPU-hours."]}}